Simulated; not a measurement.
{"formula": "LiCu6Al6", "space_group": "Immm", "property": "relaxed structure and formation energy", "method": {"name": "r²SCAN", "program": "dft", "known_error": "On alloys and other crystals with few anions or none in our tests, it missed measured formation enthalpies by 0.05 eV per atom and volumes by 1.5% on average. Its competing phases and elements may have used any of our builds. Put on one zero, their energies agreed within 0.13 meV per atom in nine of ten, but about one magnetic run in fifty ended in another state."}, "notes": ["A learned potential took the relaxation's first steps, and DFT finished it. No distortion of lower symmetry was looked for, except any that an order of spins or orbitals brings, so the crystal may be unstable against one.", "The hull is built from a list of measured and predicted phases of these elements, in the same method. Most of those were relaxed by a learned potential and then loosely by DFT, which in a few left the potential's cell as it was.", "In our tests the cohesive energies of 22 transition metals missed by 0.4 eV per atom on average, and a compound carries its elements' errors in proportion.", "The states at the Fermi level are averaged over about 0.1 eV.", "A label such as Cu1 counts that element's sites, in the structure's order.", "The formation energy is relative to bcc Li, fcc Cu and fcc Al.", "Our list of phases has no other structure of this formula, so none was compared."], "structure": {"cell": {"a": 4.982, "b": 8.418, "c": 8.531}, "sites": [["Li", "2a", 0, 0, 0], ["Cu", "4h", 0, 0.263, 0.5], ["Cu", "8k", 0.25, 0.25, 0.25], ["Al", "4g", 0, 0.3432, 0], ["Al", "4i", 0, 0, 0.3439], ["Al", "4j", 0.5, 0, 0.188]], "relaxed_in": "r²SCAN", "before_relaxation": {"source": "a calculated one from the Alexandria database", "space_group": "Immm", "cell": {"a": 5.086, "b": 8.449, "c": 8.593}, "sites": [["Li", "2a", 0, 0, 0], ["Cu", "4h", 0, 0.2626, 0.5], ["Cu", "8k", 0.25, 0.25, 0.25], ["Al", "4g", 0, 0.3435, 0], ["Al", "4i", 0, 0, 0.344], ["Al", "4j", 0.5, 0, 0.1898]]}}, "values": {"formation_energy_eV_per_atom": -0.247, "energy_above_hull_meV_per_atom": 0, "cohesive_energy_eV_per_atom": 3.82, "band_gap_eV": 0.0, "states_at_fermi_level_per_eV_per_atom": 0.33, "unenhanced_sommerfeld_coefficient_mJ_per_K2_per_mol_of_atoms": 0.77, "density_g_per_cm3": 5.11, "volume_Å3_per_atom": 13.76, "magnetic_order": "none", "dimensions_of_bonding": 3, "is_polar": false, "nearest_neighbours_Å": {"Cu–Cu": 2.47, "Cu–Al": 2.5, "Li–Al": 2.89}, "neighbours": {"Li": "8 Al (2 at 2.89, 2 at 2.93 and 4 at 2.96 Å) and 12 Cu (4 at 3.19 and 8 at 3.24 Å)", "Cu1": "4 Cu at 2.47 Å, 6 Al (2 at 2.56, 2 at 2.58 and 2 at 2.65 Å) and 2 Li at 3.19 Å [distorted icosahedron]", "Cu2": "4 Cu (2 at 2.47 and 2 at 2.49 Å), 6 Al (2 at 2.50, 2 at 2.57 and 2 at 2.59 Å) and 2 Li at 3.24 Å [distorted icosahedron]", "Al1": "6 Cu (4 at 2.59 and 2 at 2.65 Å), 7 Al (1 at 2.64, 2 at 2.97 and 4 at 3.12 Å) and 1 Li at 2.89 Å", "Al2": "6 Cu (4 at 2.57 and 2 at 2.58 Å), 7 Al (1 at 2.66, 2 at 2.82 and 4 at 3.12 Å) and 1 Li at 2.93 Å", "Al3": "6 Cu (4 at 2.50 and 2 at 2.56 Å), 4 Al (2 at 2.82 and 2 at 2.97 Å) and 2 Li at 2.96 Å"}, "lowest_mixture_of_other_formulas": [{"formula": "CuAl", "space_group": "C2/m", "share_of_atoms": 0.492, "formation_energy_eV_per_atom": -0.238, "structure_is_from": "the Materials Project"}, {"formula": "Li2Cu6Al5", "space_group": "Pm-3", "share_of_atoms": 0.4, "formation_energy_eV_per_atom": -0.252, "structure_is_by_analogy": true}, {"formula": "LiCu2Al4", "space_group": "R-3m", "share_of_atoms": 0.108, "formation_energy_eV_per_atom": -0.24, "structure_is_by_analogy": true}], "energy_above_that_mixture_meV_per_atom": -3}, "notes_on_the_results": {"notes": ["The relaxed crystal is itself among the listed phases, one from Alexandria.", "No lower state came from starting with parallel spins."]}, "run_times": {"relaxation_and_ground_state": ["The learned potential PET-MAD, first guess at the structure, which DFT may not use (13 atoms): 17 s on 4 vCPUs (Intel Xeon).", "r²SCAN single point, 4 runs (13 atoms): from 4 s (180 k-points, light settings) to 30 s (180 k-points, spin-polarised, light settings) on 4 vCPUs, summing to 64 s.", "r²SCAN single point (13 atoms, 500 k-points): 13 s on 16 vCPUs (Intel Xeon).", "r²SCAN relaxation, 2 runs (13 atoms): 9 s (256 k-points, 5 steps) and 18 s (500 k-points, 6 steps) on 16 vCPUs (Intel Xeon).", "r²SCAN single point with band energies (13 atoms, 256 k-points, bands at 228 k-points): 15 s on 16 vCPUs (Intel Xeon).", "Together these used 20 vCPU-minutes."]}}